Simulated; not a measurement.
{"formula": "Sr2PtZn", "space_group": "R3m", "property": "one free layer's structure and bands, and the energy to peel it off the crystal", "method": {"name": "r²SCAN+rVV10", "program": "dft", "known_error": "In our tests its exfoliation energies lay within the wide scatter of measurements for three crystals and 35% under the one measurement for a fourth, and of gapless layers only graphene has been compared, whose work function it put 0.3 eV too low."}, "notes": ["The layer's values leave out spin–orbit coupling.", "The layer was relaxed with about 14 Å of vacuum between its images, keeping its symmetry, and wasn't tested for distortions or unstable vibrations. Its cell is converged to about 0.3% by its stress, with any steps made between relaxations in fixed cells.", "The space group and the ground state are the bulk crystal's, as are the sizes of the errors in the later notes, though their warnings about the method hold for the layer too."], "caution": "Some of these results are doubtful; see the notes after them.", "structure": {"free_layer": {"layer_group_in_its_standard_setting": "p-6m2", "cell": {"a": 4.421, "b": 4.421, "gamma": 120.0}, "columns": ["element", "x", "y", "height_Å"], "atoms": [["Sr", 0.0, 0.0, -1.931], ["Sr", 0.0, 0.0, 1.931], ["Pt", 0.3333, 0.6667, 0.0], ["Zn", 0.6667, 0.3333, 0.0]], "relaxed_in": "r²SCAN+rVV10"}, "bulk_crystal": {"cell": {"a": 4.393, "c": 23.318}, "sites": [["Sr", "3a", 0, 0, 0], ["Sr", "3a", 0, 0, 0.1708], ["Pt", "3a", 0, 0, 0.4184], ["Zn", "3a", 0, 0, 0.7522]], "relaxed_in": "r²SCAN+rVV10", "starting_structure": "a calculated one from the Alexandria database"}}, "values": {"exfoliation_energy_meV_per_Å2": 41.6, "exfoliation_energy_meV_per_atom": 174, "layer_band_gap_eV": 0.0, "layer_states_at_fermi_level_per_eV_per_atom": 0.6, "layer_work_function_eV": 2.76, "layer_magnetic_order": "none", "layer_thickness_between_outermost_nuclei_Å": 3.86, "layer_strain_when_freed_percent": 0.6, "layer_spacing_in_the_crystal_Å": 7.77, "shortest_contact_between_layers_Å": 4.56}, "ground_state": {"method": "r²SCAN+rVV10", "program": "dft", "energy_above_hull_meV_per_atom": 0, "magnetic_order": "none"}, "notes_on_the_results": {"notes": ["Those differ slightly, which adds to the error of any difference between the runs, and can by itself fail a check.", "The shortest contact between the crystal's layers is Sr–Sr, which may be partly a chemical bond, unlike those in the van der Waals crystals of our tests."]}, "run_times": {"this_property": ["r²SCAN+rVV10 single point (4 atoms, 1,521 k-points): 64 s on 4 vCPUs (AMD EPYC).", "r²SCAN+rVV10 single point (4 atoms, 1,521 k-points): 19 s on 16 vCPUs (AMD EPYC).", "r²SCAN+rVV10 single point, 4 runs (4 atoms, 169 k-points, cell with vacuum): from 22 s to 70 s (spin-polarised) on 4 vCPUs (AMD EPYC), summing to 2.9 min.", "r²SCAN+rVV10 relaxation in a fixed cell, 3 runs (4 atoms, 169 k-points, cell with vacuum): from 50 s (3 steps) to 62 s (4 steps) on 4 vCPUs (AMD EPYC), summing to 2.9 min.", "r²SCAN+rVV10 single point with band energies (4 atoms, 169 k-points, bands at 90 k-points, cell with vacuum): 40 s on 4 vCPUs (AMD EPYC).", "Together these used 35 vCPU-minutes."]}}